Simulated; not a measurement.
{"formula": "Sc3Pt2Au3", "space_group": "P-62m", "property": "relaxed structure and formation energy", "method": {"name": "r²SCAN", "program": "dft", "known_error": "On alloys and other crystals with few anions or none in our tests, it missed measured formation enthalpies by 0.05 eV per atom and volumes by 1.5% on average. Its competing phases and elements may have used any of our builds. Put on one zero, their energies agreed within 0.13 meV per atom in nine of ten, but about one magnetic run in fifty ended in another state."}, "notes": ["A learned potential took the relaxation's first steps, and DFT finished it. No distortion of lower symmetry was looked for, except any that an order of spins or orbitals brings, so the crystal may be unstable against one.", "The values with spin–orbit coupling rest on a further run, with no atom moved. All the others leave it out.", "The hull is built from a list of measured and predicted phases of these elements, in the same method. Most of those were relaxed by a learned potential and then loosely by DFT, which in a few left the potential's cell as it was.", "In our tests the cohesive energies of 22 transition metals missed by 0.4 eV per atom on average, and a compound carries its elements' errors in proportion.", "The states at the Fermi level are averaged over about 0.1 eV.", "The formation energy is relative to hcp Sc (ferromagnetic in r²SCAN, unlike the real metal; the moments lower that metal by about 40 meV per Sc atom), fcc Pt and fcc Au.", "Our list of phases has no other structure of this formula, so none was compared."], "values": {"formation_energy_eV_per_atom": -1.023, "energy_above_hull_meV_per_atom": 26, "cohesive_energy_eV_per_atom": 5.24, "band_gap_eV": 0.0, "states_at_fermi_level_per_eV_per_atom": 0.71, "unenhanced_sommerfeld_coefficient_mJ_per_K2_per_mol_of_atoms": 1.67, "density_g_per_cm3": 12.53, "volume_Å3_per_atom": 18.49, "magnetic_order": "none", "formation_energy_with_spin_orbit_eV_per_atom": -1.022, "band_gap_with_spin_orbit_eV": 0.0, "states_at_fermi_level_with_spin_orbit_per_eV_per_atom": 0.66, "dimensions_of_bonding": 3, "is_polar": false, "nearest_neighbours_Å": {"Sc–Pt": 2.74, "Au–Au": 2.85}, "neighbours": {"Sc": "4 Pt at 2.74 Å, 6 Au (4 at 3.03 and 2 at 3.10 Å) and 2 Sc at 3.30 Å", "Pt": "6 Sc at 2.74 Å and 3 Au at 2.85 Å", "Au": "4 Au (2 at 2.85 and 2 at 3.30 Å), 2 Pt at 2.85 Å and 6 Sc (4 at 3.03 and 2 at 3.10 Å)"}, "shortest_distances_of_other_pairs_Å": {"Pt–Pt": 3.3}, "lowest_mixture_of_other_formulas": [{"formula": "ScAu2", "space_group": "I4/mmm", "share_of_atoms": 0.562, "formation_energy_eV_per_atom": -0.874, "structure_is_from": "the Materials Project"}, {"formula": "ScPt", "space_group": "Cmcm", "share_of_atoms": 0.25, "formation_energy_eV_per_atom": -1.32, "structure_is_from": "OQMD"}, {"formula": "ScPt2", "space_group": "I4_1/amd", "share_of_atoms": 0.188, "formation_energy_eV_per_atom": -1.218, "structure_is_from": "Alexandria"}], "energy_above_that_mixture_meV_per_atom": 26}, "structure": {"cell": {"a": 7.199, "c": 3.295}, "sites": [["Sc", "3f", 0.406, 0, 0], ["Pt", "2d", "1/3", "2/3", 0.5], ["Au", "3g", 0.7713, 0, 0.5]], "relaxed_in": "r²SCAN", "before_relaxation": {"source": "a calculated one from the Alexandria database", "space_group": "P-62m", "cell": {"a": 7.292, "c": 3.273}, "sites": [["Sc", "3f", 0.406, 0, 0], ["Pt", "2d", "1/3", "2/3", 0.5], ["Au", "3g", 0.7703, 0, 0.5]]}}, "notes_on_the_results": {"notes": ["The ScPt in the mixture lies 15 meV per atom below a measured form, which is in space group Pm-3m (COD 1523662).", "No lower state came from starting with parallel or opposed spins."]}, "run_times": {"relaxation_and_ground_state": ["The learned potential PET-MAD, first guess at the structure, which DFT may not use (8 atoms): 15 s on 4 vCPUs (AMD EPYC).", "r²SCAN single point, 11 runs: from 8 s (8 atoms, 275 k-points, light settings) to 37 s (16 atoms, 150 k-points, spin-polarised, light settings) on 4 vCPUs (AMD EPYC), summing to 3.2 min.", "r²SCAN single point, 3 runs (16 atoms, spin-polarised, light settings): from 26 s (216 k-points) to 34 s (198 k-points) on 16 vCPUs (AMD EPYC), summing to 88 s.", "r²SCAN relaxation (8 atoms, 297 k-points, 6 steps): 23 s on 4 vCPUs (AMD EPYC).", "r²SCAN relaxation (8 atoms, 735 k-points, 5 steps): 14 s on 16 vCPUs (AMD EPYC).", "r²SCAN single point with band energies (8 atoms, 432 k-points, bands at 144 k-points): 26 s on 4 vCPUs (AMD EPYC).", "r²SCAN single point with density of states (8 atoms, 144 k-points, 1,152-point k-mesh for the density of states): 18 s on 4 vCPUs (AMD EPYC).", "r²SCAN+SOC single point with density of states (8 atoms, 144 k-points, 1,152-point k-mesh for the density of states): 21 s on 16 vCPUs (AMD EPYC).", "Together these used 51 vCPU-minutes."]}}